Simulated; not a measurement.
{"formula": "HfMoFe", "space_group": "Imma", "property": "Bader charges", "method": {"name": "r²SCAN, with Bader's analysis of the density", "program": "our DFT code", "known_error": "In our tests on over 100 crystals, our DFT code's and VASP's mean charges of an element differed by 0.01 e in the median, and by about 0.3 e at most, in perchlorates, where our DFT code's match a calculation with all the electrons."}, "notes": ["A Bader charge is not an oxidation state: in a salt it's usually smaller, and in an alloy it also counts how the atoms share the space.", "Our own script averages the atoms' charges, and gives any maximum of the density on a bond between two like atoms of a non-metal or metalloid to those atoms.", "Electrons between the atoms, as in an electride, count as an atom's unless the density has a maximum there.", "The values leave out spin–orbit coupling.", "The remaining notes are on the crystal's structure and ground state.", "r²SCAN puts the magnetic metals Cr, Fe and Co too low in energy beside many of their compounds, so one that has been made can seem unstable, most of all where that element is among its competing phases.", "r²SCAN can give a metal moments that are too large, or that the real one lacks, and can choose the wrong order."], "caution": "The crystal's structure or ground state is in some doubt; see the notes after the results.", "structure": {"cell": {"a": 5.121, "b": 5.162, "c": 7.356}, "sites": [["Hf", "4e", 0, 0.25, 0.6237], ["Mo", "4a", 0, 0, 0], ["Fe", "4c", 0.25, 0.25, 0.25]], "relaxed_in": "r²SCAN", "starting_structure": "a calculated one from the Alexandria database"}, "values": {"mean_charges_e": {"Hf": 1.32, "Mo": -0.74, "Fe": -0.58}, "mean_basin_volumes_Å3": {"Hf": 14.8, "Mo": 19.0, "Fe": 14.8}}, "ground_state": {"method": "r²SCAN", "program": "our DFT code", "energy_above_hull_meV_per_atom": 129, "magnetic_order": "antiferromagnetic"}, "notes_on_the_results": {"notes": ["The remaining notes are on the crystal's structure and ground state.", "In its magnetic order, a distortion shifts atoms by up to 0.01 Å, which is averaged out in the structure that is given."]}, "run_times": {"this_property": ["Our DFT code, r²SCAN single point with Bader charges (24 atoms, 240 k-points, spin-polarised): 1.8 min on 16 vCPUs (AMD EPYC)."]}}